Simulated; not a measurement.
{"material": "amorphous SiO₂/largely crystalline HfO₂ with an oxide layer of 50% Mg and 50% Rb", "family": "dipole layers between amorphous silica and largely crystalline hafnia", "design": {"dopant": "Rb", "codopant": "Mg", "share": 50}, "added_cations_1e14_per_cm2": {"Mg": 3.63, "Rb": 3.63}, "method": "Learned potentials made this structure. NEP89 quenched the two films, and PET-MAD relaxed them, and then, with every mass set to 25 u, melted the middle of the stack at 5000 K, held it at 3200 K for 4.5 ps, cooled it to 1400 K in 9 ps and then to 100 K, and relaxed it. r²SCAN at 500 eV (PAW, Γ point, dipole correction) then relaxed it for up to 12 steps, towards 0.12 eV/Å. Atoms tagged 0 stayed where the potentials put them, and those tagged 2 moved as one body. The undoped stacks' and crystalline oxides' values were calculated beforehand in the DFT code, with the same PAW files. A threshold shift is the vacuum step of a blank, which is the same stack with a layer of HfO₂, less this stack's.", "check_against_measurements": "This method missed its check: for six elements, differences between mean shifts were 0.32 V off, where 0.25 was allowed and predicting no change gives 0.44. That supports a large change's direction, and not its size. The other quantities are unchecked. No measured shift was compared for Rb.", "limits": "There is no silicon channel, gate metal or fixed charge, and the layer was put at the interface by hand. The potentials have no explicit long-range electrostatics. PET-MAD's energies favour large dipoles more than r²SCAN's do, so it probably exaggerates differences between layers. The slab's free faces can set its gap. The melt's height is fixed by an assumed volume for each oxide, which the added thickness mostly repeats.", "note": "This is one small glass. Its step scatters from glass to glass by 0.6 to 1.2 V, depending on the layer, so only the mean of many is a prediction. A state's shares are as the DFT code divides it among the atoms, and another division would give other shares.", "zero_of_the_shifts": "The blank only adds HfO₂ to HfO₂, which should shift nothing, yet its vacuum step lies 0.26 ± 0.05 V from that of the stack with no layer, for an unknown cause. So the zero of these shifts is unsure by about that much, and those from the blank were mostly more negative than the measured ones.", "threshold_shift_of_all_cells_V": {"mean": -1.329, "standard_error": 0.092, "cells": 126, "mean_from_the_stack_with_no_layer": -1.071}, "r2SCAN": {"vacuum_step_hafnia_less_silica_eV": 0.018, "slab_gap_eV": 3.652, "highest_filled_state_shares": {"O": 0.95, "Si": 0.02, "Hf": 0.03, "Mg": 0.0, "Rb": 0.0}, "lowest_empty_state_shares": {"O": 0.63, "Si": 0.27, "Hf": 0.0, "Mg": 0.04, "Rb": 0.06}, "threshold_shift_V": -1.708, "largest_force_left_eV_per_angstrom": 0.091, "dopants": {"Mg": {"effective_coordination_number": 3.81, "oxygen_bond_angstrom": 1.982, "share_of_its_oxygens_on_Si": 0.86, "share_of_its_oxygens_on_Hf": 0.21}, "Rb": {"effective_coordination_number": 6.25, "oxygen_bond_angstrom": 2.941, "share_of_its_oxygens_on_Si": 0.64, "share_of_its_oxygens_on_Hf": 0.45}}, "Si_O_Si_bridges": 41, "oxygens_on_one_Si": 13, "O_O_bonds": 0}, "structure_from_the_learned_potentials": {"cell_angstrom": [10.5, 10.5, 29.0], "elements": "O O O O O O O O O Si O O Si Si O Si Si Si O O O O O O O Si O O O O O Si O O O O O O O O O O Si Si Si O Si O O O Si O O O Si Si O O Si Si Si O Si O Si Si O O Si O Si Si O Hf O O O O O O O Hf Hf O O O Hf Hf O Hf O O O Hf Hf O Hf O O O Hf O O O O O O Hf O O O O Hf O O Hf O Hf Hf O O O O Hf O Hf O O O O O Hf O Hf Hf O Hf Hf O Hf O Hf O O O Mg O O Mg Rb O Mg Mg O Rb Rb O Rb", "tags": "10010001001010111010110111011000110111100011001000000010111011111011000022212112122111212112221111111212121121222111112212211211122222122122212211111111111111", "positions_angstrom": [[2.513, 2.449, 10.402], [7.977, 2.748, 7.1], [0.426, 9.484, 7.682], [2.639, 8.911, 12.639], [2.584, 2.646, 5.972], [4.185, 0.449, 6.434], [9.515, 9.741, 5.496], [1.591, 5.679, 10.129], [2.039, 4.202, 7.999], [7.746, 1.691, 8.295], [0.526, 10.348, 12.867], [6.371, 1.012, 7.839], [2.812, 1.022, 9.69], [0.568, 9.525, 6.056], [2.917, 4.568, 12.028], [5.477, 5.675, 9.712], [1.32, 5.186, 11.651], [9.56, 9.828, 8.47], [5.318, 9.005, 13.084], [1.297, 8.131, 5.558], [8.897, 6.414, 10.134], [4.46, 0.946, 9.864], [8.597, 4.931, 5.858], [8.522, 7.996, 12.128], [7.209, 1.886, 9.868], [2.294, 2.9, 11.92], [0.085, 3.268, 6.47], [8.584, 5.173, 14.091], [6.104, 7.187, 9.676], [8.351, 9.051, 7.714], [9.152, 0.88, 8.3], [5.559, 10.349, 7.092], [0.795, 3.611, 11.868], [0.516, 8.186, 11.18], [2.138, 6.81, 7.734], [1.972, 10.383, 10.501], [9.268, 9.28, 9.936], [5.917, 1.518, 12.124], [0.64, 6.07, 12.731], [9.245, 4.48, 8.442], [2.243, 1.184, 8.125], [7.773, 6.522, 7.81], [8.349, 9.044, 15.57], [4.114, 8.307, 12.342], [9.147, 3.828, 6.934], [1.614, 5.299, 5.676], [4.438, 5.206, 12.538], [8.038, 7.598, 5.473], [1.598, 0.23, 5.723], [6.657, 4.666, 9.069], [1.607, 3.85, 6.48], [4.051, 5.562, 8.992], [10.165, 6.702, 6.838], [6.602, 9.758, 5.952], [5.945, 1.009, 10.614], [1.216, 6.734, 6.399], [2.935, 2.125, 13.115], [8.683, 7.462, 15.096], [5.5, 8.715, 9.781], [2.69, 1.112, 6.555], [8.473, 5.846, 15.557], [4.026, 6.729, 12.809], [9.428, 7.911, 10.803], [4.202, 8.43, 10.697], [1.348, 9.503, 11.802], [8.066, 5.465, 8.99], [5.397, 5.143, 11.226], [6.426, 9.87, 10.564], [8.619, 6.443, 6.437], [5.19, 9.317, 8.323], [2.451, 5.576, 8.747], [8.099, 9.102, 6.103], [5.55, 3.842, 21.71], [4.08, 7.342, 23.097], [2.785, 2.096, 23.472], [7.083, 5.537, 16.292], [5.227, 9.092, 23.523], [9.378, 5.486, 19.496], [7.023, 7.375, 18.114], [8.08, 3.844, 21.52], [6.835, 5.583, 19.824], [6.667, 5.592, 22.001], [1.416, 2.095, 21.997], [1.686, 7.322, 17.822], [9.388, 3.137, 18.205], [4.566, 7.38, 17.619], [1.417, 9.094, 21.995], [0.32, 5.72, 18.09], [10.478, 2.092, 23.524], [3.031, 0.244, 19.25], [9.781, 9.53, 16.247], [2.786, 9.097, 23.47], [2.784, 5.598, 23.471], [4.08, 0.342, 23.1], [7.983, 3.844, 19.368], [5.184, 1.999, 15.6], [2.783, 3.808, 19.397], [4.163, 9.014, 19.53], [4.098, 5.343, 19.016], [7.22, 2.07, 19.98], [5.776, 9.067, 18.008], [2.83, 7.344, 21.513], [9.396, 9.082, 19.746], [5.225, 5.592, 23.523], [8.331, 10.016, 14.236], [8.034, 5.595, 23.476], [4.017, 2.246, 18.909], [5.461, 1.858, 17.496], [0.3, 3.845, 21.711], [6.861, 9.181, 19.83], [0.301, 7.344, 21.71], [10.478, 9.094, 23.523], [9.331, 7.344, 23.103], [1.613, 2.063, 19.808], [9.832, 0.578, 18.455], [5.873, 5.77, 17.925], [9.808, 5.34, 16.373], [0.262, 9.194, 18.203], [4.079, 3.841, 23.101], [8.08, 0.344, 21.518], [4.396, 0.077, 17.629], [8.036, 2.096, 23.478], [8.082, 7.343, 21.518], [0.5, 2.029, 17.676], [0.23, 1.799, 15.76], [6.668, 2.094, 22.003], [1.644, 9.131, 19.804], [1.726, 0.228, 17.712], [1.651, 5.602, 19.854], [2.83, 0.344, 21.514], [5.552, 0.344, 21.71], [9.333, 0.342, 23.101], [0.301, 0.344, 21.706], [1.415, 5.595, 21.997], [3.114, 7.278, 19.215], [5.227, 2.093, 23.527], [6.668, 9.093, 22.0], [8.155, 0.291, 19.459], [5.554, 7.343, 21.709], [9.33, 3.843, 23.104], [8.036, 9.096, 23.475], [8.402, 7.318, 19.48], [2.828, 3.844, 21.516], [10.477, 5.594, 23.525], [9.729, 7.444, 17.95], [7.176, 9.392, 12.745], [4.976, 4.255, 13.644], [1.565, 3.923, 17.755], [10.226, 0.251, 14.596], [7.978, 3.628, 11.987], [6.409, 3.684, 17.998], [4.855, 2.316, 13.69], [9.443, 6.757, 13.345], [6.91, 9.073, 16.262], [1.646, 4.236, 14.948], [8.054, 2.732, 15.588], [6.917, 0.531, 17.896], [3.231, 10.176, 15.165]]}, "structure_after_r2SCAN": {"cell_angstrom": [10.5, 10.5, 29.0], "elements": "O O O O O O O O O Si O O Si Si O Si Si Si O O O O O O O Si O O O O O Si O O O O O O O O O O Si Si Si O Si O O O Si O O O Si Si O O Si Si Si O Si O Si Si O O Si O Si Si O Hf O O O O O O O Hf Hf O O O Hf Hf O Hf O O O Hf Hf O Hf O O O Hf O O O O O O Hf O O O O Hf O O Hf O Hf Hf O O O O Hf O Hf O O O O O Hf O Hf Hf O Hf Hf O Hf O Hf O O O Mg O O Mg Rb O Mg Mg O Rb Rb O Rb", "tags": "10010001001010111010110111011000110111100011001000000010111011111011000022212112122111212112221111111212121121222111112212211211122222122122212211111111111111", "positions_angstrom": [[2.52, 2.457, 10.356], [7.977, 2.748, 7.1], [0.426, 9.484, 7.682], [2.566, 8.884, 12.588], [2.584, 2.646, 5.972], [4.185, 0.449, 6.434], [9.515, 9.741, 5.496], [1.567, 5.676, 10.104], [2.039, 4.202, 7.999], [7.746, 1.691, 8.295], [0.399, 10.274, 12.8], [6.371, 1.012, 7.839], [2.796, 1.01, 9.685], [0.568, 9.525, 6.056], [2.85, 4.536, 11.997], [5.47, 5.653, 9.734], [1.266, 5.159, 11.609], [9.56, 9.828, 8.47], [5.234, 8.963, 13.014], [1.297, 8.131, 5.558], [8.908, 6.399, 10.11], [4.439, 0.91, 9.846], [8.597, 4.931, 5.858], [8.489, 7.951, 12.078], [7.189, 1.846, 9.863], [2.247, 2.88, 11.87], [0.085, 3.268, 6.47], [8.437, 4.994, 13.937], [6.089, 7.172, 9.705], [8.351, 9.051, 7.714], [9.152, 0.88, 8.3], [5.559, 10.349, 7.092], [0.744, 3.577, 11.796], [0.513, 8.148, 11.096], [2.138, 6.81, 7.734], [1.916, 10.392, 10.48], [9.247, 9.284, 9.932], [5.87, 1.506, 12.108], [0.528, 6.032, 12.66], [9.245, 4.48, 8.442], [2.243, 1.184, 8.125], [7.773, 6.522, 7.81], [8.13, 8.819, 15.48], [4.03, 8.266, 12.287], [9.147, 3.828, 6.934], [1.614, 5.299, 5.676], [4.372, 5.165, 12.532], [8.038, 7.598, 5.473], [1.598, 0.23, 5.723], [6.657, 4.666, 9.069], [1.607, 3.85, 6.48], [4.051, 5.562, 8.992], [10.165, 6.702, 6.838], [6.602, 9.758, 5.952], [5.914, 0.983, 10.611], [1.216, 6.734, 6.399], [2.834, 2.061, 13.057], [8.463, 7.245, 14.988], [5.464, 8.694, 9.78], [2.69, 1.112, 6.555], [8.24, 5.62, 15.42], [3.936, 6.691, 12.737], [9.418, 7.896, 10.775], [4.13, 8.404, 10.637], [1.285, 9.476, 11.753], [8.066, 5.465, 8.99], [5.361, 5.094, 11.233], [6.39, 9.84, 10.568], [8.619, 6.443, 6.437], [5.19, 9.317, 8.323], [2.451, 5.576, 8.747], [8.099, 9.102, 6.103], [5.298, 3.551, 21.574], [3.829, 7.052, 22.961], [2.533, 1.805, 23.336], [6.822, 5.292, 16.084], [4.975, 8.801, 23.387], [9.122, 5.203, 19.377], [6.795, 7.093, 17.947], [7.828, 3.553, 21.384], [6.582, 5.311, 19.675], [6.415, 5.301, 21.865], [1.164, 1.804, 21.861], [1.456, 7.017, 17.684], [9.159, 2.86, 18.108], [4.328, 7.105, 17.481], [1.165, 8.803, 21.859], [0.072, 5.433, 17.99], [10.226, 1.801, 23.388], [2.8, -0.036, 19.128], [9.569, 9.264, 16.162], [2.534, 8.806, 23.334], [2.532, 5.307, 23.335], [3.828, 0.051, 22.964], [7.736, 3.564, 19.253], [4.98, 1.811, 15.547], [2.556, 3.535, 19.271], [3.92, 8.727, 19.388], [3.855, 5.052, 18.845], [6.931, 1.783, 19.825], [5.534, 8.781, 17.87], [2.578, 7.053, 21.377], [9.14, 8.799, 19.624], [4.973, 5.301, 23.387], [8.167, 9.845, 14.182], [7.783, 5.304, 23.34], [3.794, 1.972, 18.818], [5.267, 1.595, 17.437], [0.048, 3.554, 21.575], [6.612, 8.896, 19.682], [0.049, 7.054, 21.574], [10.227, 8.803, 23.387], [9.079, 7.053, 22.967], [1.373, 1.78, 19.658], [9.602, 0.298, 18.36], [5.638, 5.498, 17.762], [9.537, 5.076, 16.265], [0.022, 8.912, 18.11], [3.827, 3.551, 22.965], [7.829, 0.053, 21.382], [4.186, -0.176, 17.523], [7.785, 1.805, 23.342], [7.83, 7.052, 21.382], [0.276, 1.753, 17.607], [0.037, 1.563, 15.672], [6.416, 1.803, 21.867], [1.41, 8.834, 19.676], [1.5, -0.062, 17.591], [1.408, 5.319, 19.721], [2.578, 0.053, 21.378], [5.3, 0.053, 21.575], [9.081, 0.052, 22.965], [0.05, 0.053, 21.571], [1.164, 5.305, 21.861], [2.869, 6.992, 19.078], [4.975, 1.802, 23.391], [6.416, 8.803, 21.864], [7.909, 0.006, 19.334], [5.302, 7.052, 21.574], [9.078, 3.552, 22.968], [7.784, 8.805, 23.34], [8.146, 7.034, 19.349], [2.576, 3.553, 21.38], [10.226, 5.303, 23.389], [9.504, 7.16, 17.85], [7.085, 9.284, 12.67], [4.846, 4.199, 13.648], [1.331, 3.644, 17.632], [10.047, 0.021, 14.555], [8.15, 3.405, 11.908], [6.208, 3.434, 17.85], [4.749, 2.252, 13.665], [9.286, 6.609, 13.275], [6.669, 8.821, 16.112], [1.302, 4.0, 14.861], [7.856, 2.502, 15.511], [6.723, 0.25, 17.741], [2.979, 10.174, 15.087]]}, "run_times": ["melt and quench of 2 cells with the learned potential PET-MAD, 64 runs (158 atoms): 4,064 to 5,571 s each on 4 vCPUs (AMD EPYC).", "r²SCAN relaxation, 126 runs (158 atoms): 115 to 1,168 s each on 16 vCPUs (AMD EPYC, Intel Xeon).", "HSE06 single point, 4 runs (158 atoms): 514 to 966 s each on 16 vCPUs (AMD EPYC, Intel Xeon)."]}